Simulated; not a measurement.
{"step": "H2* + Cl* → HCl* + H*", "covered_by": "Cl*, 6 in the cell, or 5.3 a nm²", "face": "Mo(110)", "about": "Part of a network of reactions for the thermal atomic layer deposition of Mo on itself. The slab was cut from the crystal at rev-vdW-DF2's lattice (a = 3.149 Å), and is 6.7 Å thick, with its lowest 50% of atoms held. In rev-vdW-DF2's tests of this slab with Cl, CO and an adatom, a finer k-mesh than the energies' moved an energy of adsorption by up to 0.03 eV (1.5%), a wider cell (where the site was the same) by 0.02 eV (0.8%), and more held layers by 0.02 eV (0.9%), where the percentages are of those energies' mean size. ", "method": "Plane-wave PAW DFT in our DFT code. rev-vdW-DF2 made the structures and vibrations, from starts that learned potentials proposed, and r²SCAN+rVV10, optB88-vdW and RPBE are single points on those structures. optB88-vdW is close kin to rev-vdW-DF2, so their agreement shows little. RPBE has no dispersion, so it binds large fragments too weakly, to the slab and to each other. A star marks what is adsorbed. Energies are electronic, with no zero-point energy unless they say so. PET-MAD ran with D3 dispersion. The slab is Mo64, with its lowest 32 atoms held, in a cell of 1.12 nm² by 22.5 Å, with a dipole correction. Its k-mesh is 2×2 shifted for structures and 3×3 for energies, which are extrapolated from a Gaussian smearing of 0.2 eV. Each energy had a search for lower electronic states. rev-vdW-DF2's also tested for a magnet, and the other methods have spin only where it found one. In a bond or a structure the slab's atoms are marked (s) and the layer's (l), and z is from the slab's highest atom under the layer alone. Atoms count as bonded within 1.22 times the sum of their covalent radii plus 0.1 Å, and hollows of different stacking aren't told apart. Wavenumbers are with the slab held still, so by the reduced mass the stretch of a bond to one of its atoms is too low, by up to about half where that atom is much the lighter. The layer is held still too, so the stretch of a heavy atom's bond to one of its light atoms can be several times too low. The layer's copies are spectators, and whatever the equation names is added to them. Every structure has that same count, which stay whole on the slab but are arranged anew, and its energy is taken against the layer alone, as its own search arranged it, which needn't be the lowest way. What is added can squeeze the spectators into the rest of a small cell, which can cost more than on a wide face at this coverage. Only a metal atom that is added, bare or in a complex, may bond to spectators, and not if one of its ligands is their like. Any other bond to one counts as another species, and so as another step. Whether such a layer would form, or last at a process's temperature, isn't tested here. Each reactant and product is at its lowest found, in a cell of its own with the whole layer. But H2* was sought by landing the free molecule, so a lower form may lie behind a barrier. A path may pass through such a form, and the values still count from the given one.", "the_layer_alone_in_rev-vdW-DF2": {"copies_by_their_bonds": {"Cl to 3 Mo": 6}}, "search": "The learned potential PET-MAD began 36 scans and 80 guesses with the bonds half made, and refined the lowest.", "known_errors": ["Against 15 barriers of small molecules on Ru, Rh, Ir and NiAl, derived from measurements (three are those of functionals that match molecular beams, one of them RPBE), the mean absolute error was 0.41 eV (46% of the mean size) in rev-vdW-DF2, 0.50 (55%) in r²SCAN+rVV10, 0.35 (39%) in optB88-vdW and 0.16 (18%) in RPBE. On average rev-vdW-DF2 put the 7 from the gas 0.56 eV (77%) too low, the 5 splittings on the surface 0.29 eV (31%) too low and the 3 recombinations 0.28 eV (22%) too high. In rev-vdW-DF2, 29 differences between them of over 0.2 eV (0.87 on average) were 58% off, and 86% had the right sign. So rev-vdW-DF2 missed our pass mark (0.2 eV and 25%, with differences under 50% off and 85% right in sign). RPBE met it. Trends between faces are barely tested. No measured case had a halogen, a precursor or a large ligand, or was on Mo or a silicide.", "That check is of clean faces. Among spectators only two values were checked, water's binding among O on Ru and CO's barrier to burning among O on Rh (with 0.44 of a layer, against the measured 0.5), and the mean absolute error was 0.18 eV (20% of the mean size) in rev-vdW-DF2, 0.33 (37%) in r²SCAN+rVV10, 0.18 (21%) in optB88-vdW and 0.27 (30%) in RPBE. These are too few for a pass.", "A lower arrangement may exist. A fragment that is no step's reactant has seldom had such a start.", "Of 161 random states and tops on covered faces, a search twice as long from another seed found one lower by over 0.1 eV for 29 (18%), by 1.12 eV at most, and only a higher one for 25. It found one for 1 of the 2 that had none.", "In 14 random cases with no spin in the narrower cells, VASP's r²SCAN+rVV10 gave the saddles' heights over their two ends within 0.008 eV of this program's on average (1.0% of their mean size), and 0.04 eV at worst."], "outcome": "Its barrier is unknown, which doesn't show that the step is slow. The search with the potential found no path from these reactants to these products. That may mean that the layer leaves it no room or reacts with it, or only that the search failed.", "reaction_energy_eV": {"covered": {"rev-vdW-DF2": 0.88, "r²SCAN+rVV10": 0.94, "optB88-vdW": 0.9, "RPBE": 0.68, "range": "0.26 eV, 31% of their mean size (0.06 eV without RPBE)", "signs": "agree"}, "clean": {"rev-vdW-DF2": 1.48, "r²SCAN+rVV10": 1.55, "optB88-vdW": 1.48, "RPBE": 1.31}}, "doubts": ["Some of these results are doubtful; see the notes after them."], "notes_on_the_results": {"doubts": ["On PET-MAD 17 of 40 starts of H2* on the clean face broke up, so it may split as it lands. Its state is only the lowest that stayed whole.", "In rev-vdW-DF2 1 of 6 starts of HCl* didn't stay as they were. The lowest of those became Cl* + H*, 0.03 eV above the given state, which may be short-lived.", "In rev-vdW-DF2 4 of 5 starts of HCl* on the clean face didn't stay as they were. The lowest of those became Cl* + H*, 2.54 eV below the given state, which may be short-lived."]}, "run_times": ["a search for a fragment's layers with the learned potential PET-MAD (80 atoms): 1,005 s on 16 vCPUs (AMD EPYC).", "anneals by molecular dynamics, and relaxations with a learned potential, and not DFT (70 atoms): 75 s on one shared H100.", "relaxations with a learned potential, and not DFT (70 atoms): 1 s on one shared H100.", "rev-vdW-DF2 relaxation of a slab in our DFT code, 4 runs (70 atoms): 36 to 58 s each on 16 vCPUs (AMD EPYC).", "rev-vdW-DF2 single point on a slab in our DFT code, with a search for lower electronic states (70 atoms): 239 s on 16 vCPUs (AMD EPYC).", "a search for a fragment's poses with the learned potential PET-MAD (66 atoms): 113 s on 16 vCPUs (AMD EPYC).", "a search for a step's saddles with the learned potential PET-MAD, 2 runs (67 to 73 atoms): 364 to 715 s each on 16 vCPUs (AMD EPYC).", "a search for a fragment's poses among spectators with the learned potential PET-MAD (72 atoms): 174 s on 16 vCPUs (AMD EPYC)."]}